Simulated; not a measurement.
{"formula": "BiAs2S4", "space_group": "P1", "property": "spin–orbit splittings at the band edges", "method": {"name": "r²SCAN with spin–orbit coupling", "program": "dft", "known_error": "In our tests on 11 semiconductors with no atom heavier than tellurium, r²SCAN's split-off energies were typically 5% under the measured ones (in Carrier and Wei, arXiv:cond-mat/0403409), while its gaps are usually too narrow, and its spin splittings have had only one test against measurement (Sakano et al., arXiv:1205.3005)."}, "notes": ["The bands, and so the gap, were made self-consistent with spin–orbit coupling, with no atom moved.", "Coordinates of k are in the reciprocal axes of the conventional cell.", "The remaining notes are on the crystal's structure and ground state.", "Without spin–orbit coupling, the gap in r²SCAN+rVV10 of a compound of Pb, Bi or Po can be far wider than the real one, as it is in PbTe and Bi₂Te₃.", "With spin–orbit coupling a gap in r²SCAN+rVV10 is usually too narrow, so it needn't be nearer the real one than the gap without."], "structure": {"cell": {"a": 7.033, "b": 7.358, "c": 7.817, "alpha": 98.87, "beta": 109.88, "gamma": 108.39}, "sites": [["Bi", "1a", 0, 0, 0], ["Bi", "1a", 0.2053, 0.4585, 0.7309], ["As", "1a", 0.1472, 0.7736, 0.4078], ["As", "1a", 0.626, 0.3143, 0.3332], ["As", "1a", 0.6443, 0.2437, 0.8476], ["As", "1a", 0.6498, 0.6596, 0.4596], ["S", "1a", 0.2532, 0.7986, 0.1764], ["S", "1a", 0.3595, 0.2219, 0.5792], ["S", "1a", 0.3915, 0.2979, 0.0425], ["S", "1a", 0.5547, 0.9369, 0.8821], ["S", "1a", 0.8205, 0.8031, 0.2839], ["S", "1a", 0.863, 0.1572, 0.693], ["S", "1a", 0.9212, 0.6924, 0.7318], ["S", "1a", 0.9773, 0.4051, 0.3378]], "relaxed_in": "r²SCAN+rVV10", "starting_structure": "a calculated one from the Alexandria database"}, "values": {"r²SCAN_gap_without_the_coupling_eV": 1.46, "r²SCAN_gap_with_the_coupling_eV": 1.02, "valence_top_at": "near k = (0.02, −0.46, 0.31)", "conduction_bottom_at": "near k = (0.15, 0.12, −0.56)", "valence_spin_splitting_meV": 39, "conduction_spin_splitting_meV": 320}, "ground_state": {"method": "r²SCAN+rVV10", "program": "dft", "energy_above_hull_meV_per_atom": 90, "magnetic_order": "none"}, "notes_on_the_results": {"notes": ["Without the coupling, neither edge is a threefold level that lies clear of the other bands, so no split-off energy is given.", "Spins at the valence edge: the band's two branches lie 39 meV apart. The edge lies 0.155 Å⁻¹ from the zone-boundary point k = (0, 0.5, −0.5), where time reversal makes them meet, and 37 meV higher than the band there. The mean of the two branches is higher at the edge too, and without the coupling the edge already lies 0.15 Å⁻¹ from that point. So it has been moved by something besides the splitting, and no linear coefficient describes it. Close to that point the band's branches part by 2αk, with α of 0.25 eV Å roughly along [1 −3 −3], 0.14 roughly along [0 1 −1], and 0.10 at right angles to both, which doesn't count as the edge's.", "Spins at the conduction edge: the band's two branches lie 324 meV apart, with their spins roughly along [2 1 0]. The edge is a valley away from the k-points at which time reversal makes them meet, so it has no linear coefficient. Of such points the band comes nearest to the edge at the zone-boundary point k = (0, 0, 0.5), 119 meV higher, near which its branches part by 2αk, with α of 1.52 eV Å roughly along [3 1 2], 0.48 roughly along [0 2 3], and next to nothing at right angles to both."]}, "run_times": {"this_property": ["r²SCAN single point (14 atoms, 36 k-points): 15 s on 4 vCPUs (AMD EPYC).", "r²SCAN single point (14 atoms, 120 k-points): 14 s on 16 vCPUs (AMD EPYC).", "r²SCAN single point with band energies, 3 runs (14 atoms, 36 k-points): from 13 s (bands at 45 k-points) to 21 s (bands at 141 k-points) on 16 vCPUs (AMD EPYC), summing to 49 s.", "r²SCAN single point with band energies (14 atoms, 36 k-points, bands at 15 k-points): 21 s on 4 vCPUs (AMD EPYC).", "r²SCAN+SOC single point with band energies (14 atoms, 36 k-points, with a search for the band edges over many further k-points): 83 s on 16 vCPUs (AMD EPYC).", "Together these used 41 vCPU-minutes."]}}